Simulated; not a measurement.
{"film": "amorphous In–Ga–Zn oxide (In:Ga:Zn = 3:1:2)", "defect": "an oxygen vacancy", "method": "Plane-wave PAW DFT in VASP 6.6.1, with the potentials In_d, Ga_d_GW, Zn, O and H, at 450 eV, in a periodic amorphous cell of about 72 metal atoms, made self-consistent at the one k-point (¼, ¼, ¼). Each run begins with a rough one in PBEsol, which in a charged cell gives a BRMIX warning, as it starts from neutral atoms. Every run is a single point at a structure that r²SCAN relaxed in our DFT code, in a cell that a learned potential had quenched. A defect's structure is a minimum from a search about one site. It needn't be the lowest there, nor its charge the stable one. The cell has one defect for about 100 O, and a uniform background cancels any charge. Its O are matched to the perfect film's by the least movement, which also names any vacant site, and a distance from the defect is from the nearest of that site and its H. r²SCAN and LAK are meta-GGAs, and HSE06 is a screened hybrid. A quadrupole coupling, as NMR sees it, is C_Q = eQV_zz/h, where V_zz is the largest principal value in size of the electric field gradient at the nucleus, with the atoms at rest and no spin. η is that tensor's asymmetry, from 0 to 1, and near 1 the sign of C_Q means little. Q is 2.85783 for ²H, −25.58 for ¹⁷O, 772 for ¹¹⁵In, 107 for ⁷¹Ga and 122 for ⁶⁷Zn, in mb (Pyykkö, Mol. Phys. 116, 1328, 2018), the last good to 8%. The cores are frozen, so their polarisation is left out. The atoms described are any H, any hydroxyl's O, the nearest metal to any H on metal and, where electrons are trapped, the nearby metal or pair of metals whose spheres gain most s electrons in r²SCAN. Beside an H, those must also match the metals that hold the electrons in our DFT code. If that leaves no O or no metal, the most changed one is added, which is that within 4 Å whose 1s level the defect moves most, up or down. In, Ga and Zn count as bonded to O within 2.65, 2.35 and 2.5 Å, and to H within 2.45, 2.2 and 2.25, and H to O within 1.3.", "film's_making": "The film is modelled by 7 cubic, periodic and stoichiometric cells of 168 atoms, with no surface and no hydrogen of their own. A learned potential cooled each from a melt, at 10 K/ps from 1,900 to 700 K, at no pressure. 1 more of this film's cells was dropped for beginning to crystallise. r²SCAN relaxed the cells to zero pressure, though a cube keeps a shear stress of about 1 GPa, and aged them: it put a vacancy (neutral, and +2) or a proton at each O, or a hydride beside each metal atom, relaxed, undid that and relaxed again, and kept any form that was over 0.04 eV lower with no O–O or metal–metal bond. A wider search can still find lower ones. A sputtered or ALD film isn't made so, and its structure may differ.", "known_errors": "Against PySCF's r²SCAN with all electrons in 11 small molecules, the gradients at In, Ga and Zn were on average 10 to 12% too small with the usual potentials, and 2 to 4% with semicore ones, which free the next s and p shells. With either they were about 4% too small at O, and 3% too large at H. In four cells of amorphous InGaZnO₄, semicore potentials raised In's by 10%, Ga's by 9% and Zn's by 4%. No value here is corrected for that. In five defects' cells with the usual potentials, a cutoff of 600 eV or four k-points moved an element's in r²SCAN by under 1% on average. No larger cell was tried, and no second code has repeated a film.", "lab_check": "Against seven measured couplings of Zn, Ga and O in crystalline oxides and hydroxides, r²SCAN's median miss was 20%, which misses our bar of 15%, LAK's 20% and HSE06's 18%. r²SCAN's were 20 to 26% too small at three Ga, 43% at the one Zn, and up to 17% too large at three O. With semicore potentials, which we tried afterwards, its median miss was 18%. We found none at In or H, or in a film.", "series": "Quadrupole couplings: oxygen vacancies in amorphous In–Ga–Zn oxide (In:Ga:Zn = 3:1:2)", "cell": {"name": "cell 5, site 82", "atoms_with_no_defect": "In36 Ga12 Zn24 O96", "side_Å": 13.01, "film's_density_g/cm³": 6.19}, "charge": "+2", "metals_about_the_vacant_site_in_the_perfect_film": "In3Zn", "atoms_within_4_Å_of_the_defect_or_described_below,_by_their_numbers_in_this_cell,_xyz_in_Å": "the vacant site: 0.00 0.00 0.00; O 155: 1.17 0.06 -1.75; In 1: 1.57 0.22 1.74; In 13: -1.94 0.46 1.27; In 18: 0.45 2.06 -1.19; O 133: -0.25 1.03 2.25; O 121: -1.39 -1.61 1.40; O 109: -1.64 2.25 -0.23; O 124: 1.92 2.09 0.37; Zn 50: -0.83 -2.78 -0.01; O 134: 1.75 -2.43 0.43; O 145: -0.92 1.41 -2.62; O 150: -3.19 -0.07 -0.39; In 33: 2.69 -1.29 -1.25; O 95: 3.30 -0.16 0.53; In 6: -0.22 -0.48 -3.34; Zn 53: -2.68 1.13 -1.80; O 75: -0.02 -3.14 -1.85; O 115: -1.93 -1.59 -2.95", "nuclei": [{"nucleus": "¹⁷O of atom 109", "is": "the most changed O within 4 Å", "neighbours_(and_how_many_O_each_metal_has)": "Ga at 1.87 Å (4 O), Zn at 2.19 Å (4 O), In at 2.31 Å (5 O), In at 2.35 Å (5 O)", "from_the_defect_Å": 2.79, "in_the_perfect_film": "Ga at 1.81 Å (4 O), Zn at 2.00 Å (4 O), In at 2.22 Å (6 O)", "moved_from_there_Å": 0.36, "in_the_perfect_film_in_r²SCAN": {"C_Q_MHz": -3.5, "η": 0.96}, "C_Q_MHz": {"r²SCAN": 3.83, "LAK": 3.73, "HSE06": 3.96}, "η": {"r²SCAN": 0.99, "LAK": 0.99, "HSE06": 0.98}}, {"nucleus": "¹¹⁵In of atom 13", "is": "the most changed metal within 4 Å", "neighbours": "O at 2.03, 2.14, 2.15, 2.15 and 2.35 Å; nearest metal Zn at 3.01 Å", "from_the_defect_Å": 2.36, "in_the_perfect_film": "O at 2.07, 2.19, 2.22, 2.23, 2.25 and 2.25 Å; nearest metal Zn at 3.05 Å", "moved_from_there_Å": 0.16, "in_the_perfect_film_in_r²SCAN": {"C_Q_MHz": -203, "η": 0.19}, "C_Q_MHz": {"r²SCAN": -323, "LAK": -318, "HSE06": -341}, "η": {"r²SCAN": 0.35, "LAK": 0.34, "HSE06": 0.34}}], "other_atoms_within_4_Å": {"columns": "the atom (and its neighbours), its distance from the defect in Å, C_Q in MHz in the perfect film in r²SCAN, the same here in r²SCAN, LAK and HSE06, and η here in r²SCAN", "rows": ["O 155 (In3) 2.10 4.76 4.18 3.62 4.63 0.45", "In 1 (5 O, was 6 O) 2.35 -183 -251 -247 -268 0.80", "In 18 (5 O) 2.42 262 253 249 266 0.68", "O 133 (In3) 2.48 5.03 6.58 6.10 6.90 0.23", "O 121 (InGaZn) 2.55 -3.48 5.27 4.95 5.49 0.32", "O 124 (In2GaZn) 2.86 -3.46 -3.93 -3.78 -4.07 0.34", "Zn 50 (4 O) 2.90 16.8 -23.1 -23.5 -24.2 0.39", "O 134 (In2Ga, was In2GaZn) 3.02 -3.22 -3.21 -3.11 -3.27 0.76", "O 145 (In3Zn) 3.12 1.41 1.72 1.64 1.79 0.06", "O 150 (In2Zn2) 3.21 -2.74 -2.20 -2.07 -2.32 0.85", "In 33 (5 O) 3.24 -155 -167 -165 -176 0.59", "O 95 (In3Ga) 3.35 1.80 -1.59 -1.54 -1.68 0.64", "In 6 (5 O) 3.38 153 158 156 165 0.47", "Zn 53 (4 O) 3.42 24.3 33.6 34.3 34.3 0.56", "O 75 (In3Zn) 3.65 -2.86 2.85 2.65 3.04 0.88", "O 115 (In3) 3.87 4.30 4.02 3.65 4.31 0.86"]}, "run_times": ["r²SCAN ground state, with core levels and field gradients, in VASP, 2 runs (167 to 168 atoms): 620 to 627 s each on 16 vCPUs (AMD EPYC).", "LAK ground state, with core levels and field gradients, in VASP (167 atoms): 960 s on 16 vCPUs (AMD EPYC).", "HSE06 ground state, with core levels and field gradients, in VASP (167 atoms): 3,736 s on 16 vCPUs (AMD EPYC)."]}